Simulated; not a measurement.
{"formula": "Y2MgPd3", "space_group": "P-3m1", "property": "electric field gradients and quadrupole couplings", "method": {"name": "r²SCAN", "program": "our DFT code", "known_error": "In our tests on 74 crystals, 83 quadrupole couplings of various elements lay typically 10% from the measured ones, and within 25% four times in five, though small ones can be far off."}, "notes": ["The gradients are for atoms at rest. Vzz is the tensor's principal value of largest size. A coupling is the size of eQVzz/h, for the isotope's tabulated quadrupole moment Q (Stone, IAEA, INDC(NDS)-0833, 2021). A site's number counts its element's sites in the structure's order."], "caution": "Some of these results are doubtful; see the notes after them.", "structure": {"cell": {"a": 4.837, "c": 11.731}, "sites": [["Y", "1a", 0, 0, 0], ["Y", "1b", 0, 0, 0.5], ["Y", "2d", "1/3", "2/3", 0.1805], ["Mg", "2d", "1/3", "2/3", 0.6647], ["Pd", "2c", 0, 0, 0.2529], ["Pd", "2d", "1/3", "2/3", 0.4257], ["Pd", "2d", "1/3", "2/3", 0.9148]], "relaxed_in": "r²SCAN", "starting_structure": "a calculated one from the Alexandria database"}, "values": {"sites": {"Y1": {"Vzz_1e21_V_per_m2": 0.67, "asymmetry": 0.0}, "Y2": {"Vzz_1e21_V_per_m2": 2.5, "asymmetry": 0.0}, "Y3": {"Vzz_1e21_V_per_m2": 0.66, "asymmetry": 0.0}, "Mg": {"Vzz_1e21_V_per_m2": -0.25, "asymmetry": 0.0, "Vzz_axis": "along c (towards a neighbouring Pd)", "isotope": "25Mg", "quadrupole_coupling_size_MHz": 1.18, "highest_NQR_line_MHz": 0.354}, "Pd1": {"Vzz_1e21_V_per_m2": 4.34, "asymmetry": 0.0, "isotope": "105Pd", "quadrupole_coupling_size_MHz": 69.3, "highest_NQR_line_MHz": 20.8}, "Pd2": {"Vzz_1e21_V_per_m2": 2.12, "asymmetry": 0.0, "isotope": "105Pd", "quadrupole_coupling_size_MHz": 33.8, "highest_NQR_line_MHz": 10.1}, "Pd3": {"Vzz_1e21_V_per_m2": -3.25, "asymmetry": 0.0, "isotope": "105Pd", "quadrupole_coupling_size_MHz": 51.8, "highest_NQR_line_MHz": 15.5}}}, "ground_state": {"method": "r²SCAN", "program": "our DFT code", "energy_above_hull_meV_per_atom": 31, "magnetic_order": "none"}, "notes_on_the_results": {"notes": ["The gradient at Pd1, Pd2 and Pd3 is what is left of large parts that cancel. In our repeats of gradients over 0.3 × 10²¹ V/m² that passed our other checks, our DFT code's and VASP's sizes differed by over a quarter at 3 of 36 sites of Pd and 12 of 55 of Pt.", "At Y1, Y2, Y3, Pd1, Pd2 and Pd3, a coarser mesh of k-points may change the gradient by up to a quarter, or by 0.04 × 10²¹ V/m² where it is small."]}, "run_times": {"this_property": ["Our DFT code, r²SCAN single point with electric field gradients (12 atoms, 882 k-points): 17 s on 16 vCPUs (AMD EPYC).", "Our DFT code, r²SCAN single point with electric field gradients (12 atoms, 450 k-points): 27 s on 4 vCPUs (AMD EPYC).", "Together these used 6.3 vCPU-minutes."]}}